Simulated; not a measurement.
{"formula": "Sr2MgAg", "space_group": "P4/mmm", "property": "plasma frequency and Fermi velocity", "method": {"name": "r²SCAN", "program": "The DFT code and BoltzTraP2 26.3.1", "known_error": "In our tests on 28 metals, its plasma frequencies missed the measured ones by 13% in the median and were mostly too high, most of all in the magnets Fe and FeSn, at 1.7 and 2.6 times the measured."}, "notes": ["BoltzTraP2 interpolated the bands from 385 irreducible k-points. The sums over the Fermi surface are at 300 K, without spin–orbit coupling. The plasma frequency is Drude's, unscreened. All electrons are taken to have one mean free path λ, which isn't calculated. Correlations that make electrons heavier are left out."], "structure": {"cell": {"a": 3.971, "c": 8.391}, "sites": [["Sr", "2g", 0, 0, 0.2723], ["Mg", "1c", 0.5, 0.5, 0], ["Ag", "1d", 0.5, 0.5, 0.5]], "relaxed_in": "r²SCAN", "starting_structure": "a calculated one from the Alexandria database"}, "values": {"plasma_frequency_eV": 4.67, "rms_fermi_velocity_1e5_m_per_s": 5.72, "resistivity_times_mean_free_path_1e-16_ohm_m2": 14.8, "lowest_plasma_frequency_eV": 4.53, "highest_plasma_frequency_eV": 4.74, "resistivity_times_mean_free_path_along_best_axis_1e-16_ohm_m2": 14.2, "resistivity_times_mean_free_path_along_worst_axis_1e-16_ohm_m2": 16.1}, "ground_state": {"method": "r²SCAN", "program": "dft", "energy_above_hull_meV_per_atom": 64, "magnetic_order": "none"}, "notes_on_the_results": {"notes": ["The plasma frequency is 4.74 eV in the ab plane and 4.53 along c, with a root mean square of 4.67. On their own k-mesh, these sums have 0.84 states per eV and atom at the Fermi level.", "The resistivity times λ is 14.2 × 10⁻¹⁶ Ω m² in the ab plane and 16.1 along c, with a harmonic mean of 14.8."]}, "run_times": {"this_property": ["r²SCAN single point with band energies, 5 runs (4 atoms, 384 k-points): from 10 s (bands at 72 k-points) to 22 s (bands at 320 k-points) on 4 vCPUs (Intel Xeon), summing to 79 s.", "BoltzTraP2, band interpolation and Boltzmann transport, 3 runs (4 atoms): from 12 s (5 bands, 72 irreducible k-points) to 15 s (4 bands, 385 irreducible k-points) on 4 vCPUs (AMD EPYC), summing to 41 s.", "Together these used 8.0 vCPU-minutes."]}}